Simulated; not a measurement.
{"material": "amorphous Ta₅₆Si₃₄Hf₁₀ oxide", "family": "amorphous high-κ oxides", "design": {"base": "Ta", "second": "Si", "second_percent": 34, "third": "Hf", "third_percent": 10, "fourth": null, "fourth_percent": 0, "nitrogen": 0}, "nominal_atomic_percent": {"Hf": 3.05, "O": 69.51, "Si": 10.37, "Ta": 17.07}, "method": "One cell of this glass, which learned potentials quenched from the melt and DFT then relaxed. One cell's values scatter about the glass's. Springs kept the hot anions from pairing. So fast a quench leaves more disorder than a real glass has, and the composition may really crystallise or unmix. VASP then calculated the cells in r²SCAN+rVV10 at one k-point, without spin. A cell counts as relaxed if no force is over 0.15 eV/Å. A learned potential proposes how the ions follow a strain or a field, and directions in which it slides are pinned. That can leave one cell's modulus a fifth too high. The moduli are Voigt's averages, an upper bound. Neighbours are counted within 1.32 times the cation's usual distance to its three nearest anions, and their means are over the cations. The mean bond length averages each kind of bond's median. The formation energy is from the elements' crystals and molecules, whose runs had their own cutoff and k-meshes, with no correction. The electrons' responses are plain r²SCAN's. The spectrum is of independent electrons on a finer mesh, with the empty bands raised by HSE06's shift. Tauc's line is fitted where α is 30,000 to 200,000 per cm, and no gap is given where it ends well below the cells' lowest transitions. The index is at 633 nm, from ε∞ in a finite field, with that spectrum's dispersion.", "check_against_measurements": {"summary": "Against measurements on dense films and bulk glasses of oxides and oxynitrides, this method's mean error, and its root-mean-square error in a change, were: density 1% low and 5% (45 cases); Young's modulus 18% low and 21% (29 cases); index 1% high and 3% (34 cases); dielectric constant κ 3% low and 37% (76 cases); Tauc gap 13% low and 23% (31 cases, and 1 with no value). Over amorphous materials of all sorts, they were 1% high and 2% for 50 bond lengths, and 1% high and 13% for 53 coordination numbers. No formation energy or thermal conductivity was compared.", "properties": {"density": {"bar": "met", "least_change_taken_as_resolved": "12%"}, "Young's modulus": {"bar": "missed, with an error in a change of 21% (23% among films), against a bar of 11% and 64% for predicting no change", "least_change_taken_as_resolved": "26%"}, "refractive index": {"bar": "missed, with an error in a change of 4.1% among films, against a bar of 3.5% and 19% for predicting no change", "least_change_taken_as_resolved": "7%"}, "dielectric constant κ": {"bar": "missed, with an error in a change of 37% (45% among films), against a bar of 15% and 90% for predicting no change", "least_change_taken_as_resolved": "57%"}, "Tauc gap": {"bar": "missed, with an error in a change of 23%, against a bar of 9% and 39% for predicting no change", "least_change_taken_as_resolved": "26%"}, "mean bond length": {"bar": "missed, with an error in a change of 2.7% among films, against a bar of 2% and 22% for predicting no change", "least_change_taken_as_resolved": "4%"}, "mean coordination number": {"bar": "missed, with an error in a change of 13% (15% among films), against a bar of 10% and 69% for predicting no change", "least_change_taken_as_resolved": "17%"}}}, "atoms_in_the_cell": {"Hf": 4, "O": 68, "Si": 10, "Ta": 16}, "density_g_per_cm3": 5.541, "youngs_modulus_gpa": 69.674, "mean_coordination": 4.933, "mean_bond_length_angstrom": 1.868, "formation_energy_ev_per_atom": -3.07, "bulk_modulus_gpa": 42.636, "shear_modulus_gpa": 28.377, "failures": [], "structure_from_the_learned_potential": {"cubic_cell_side_angstrom": 11.467, "positions_angstrom": {"Hf": [[2.394, 8.002, 9.77], [4.852, 1.006, 10.305], [0.433, 7.308, 2.913], [3.957, 6.925, 7.151]], "O": [[0.826, 10.921, 0.466], [4.234, 4.024, 3.257], [10.121, 1.963, 10.581], [8.644, 10.536, 4.224], [6.875, 3.79, 7.745], [3.367, 8.855, 8.264], [0.911, 2.646, 3.892], [1.236, 8.979, 2.327], [5.19, 5.867, 10.735], [8.951, 7.914, 11.358], [2.237, 6.336, 3.14], [1.197, 1.879, 10.647], [6.884, 10.019, 7.225], [0.04, 6.289, 1.273], [4.961, 6.943, 1.6], [11.446, 2.263, 1.462], [1.013, 0.207, 2.897], [8.698, 10.741, 0.481], [7.663, 1.599, 3.412], [8.805, 8.374, 8.618], [0.022, 6.787, 4.868], [4.872, 0.633, 3.921], [7.641, 6.349, 7.107], [9.366, 0.516, 6.694], [2.563, 2.177, 2.013], [0.217, 3.971, 5.943], [10.297, 8.524, 3.163], [8.711, 6.528, 4.031], [1.103, 9.512, 9.725], [1.903, 6.474, 6.931], [6.377, 8.175, 11.154], [11.414, 4.211, 11.091], [6.75, 1.33, 10.928], [1.984, 5.889, 10.856], [4.199, 3.001, 11.011], [7.916, 4.216, 3.101], [4.853, 6.75, 4.195], [4.661, 1.02, 1.078], [5.734, 7.926, 7.843], [10.336, 5.985, 7.608], [9.164, 8.511, 5.961], [5.335, 10.678, 9.374], [6.124, 3.065, 1.738], [4.542, 11.241, 6.493], [3.626, 3.927, 8.749], [3.108, 10.521, 1.779], [4.278, 8.557, 5.876], [8.571, 5.495, 9.498], [3.736, 8.194, 11.145], [6.802, 8.298, 5.096], [3.024, 0.133, 9.944], [9.993, 2.036, 4.725], [0.087, 0.479, 8.65], [5.166, 1.911, 8.616], [11.289, 6.756, 10.157], [6.815, 0.898, 5.755], [6.155, 10.359, 1.21], [3.45, 6.403, 9.025], [10.42, 4.463, 3.729], [7.652, 8.502, 2.43], [9.598, 3.105, 8.037], [8.752, 4.434, 5.673], [3.544, 4.753, 1.018], [4.715, 5.182, 6.713], [4.669, 2.376, 5.935], [8.583, 2.347, 1.173], [5.011, 9.393, 3.46], [8.613, 0.436, 9.361]], "Si": [[11.429, 2.606, 11.341], [11.066, 3.232, 4.595], [1.101, 1.798, 2.547], [5.238, 8.282, 4.603], [5.062, 7.327, 0.043], [7.582, 2.82, 2.362], [0.425, 5.726, 11.303], [5.204, 0.888, 5.518], [1.481, 10.486, 1.882], [8.904, 4.951, 4.127]], "Ta": [[7.61, 9.151, 0.754], [8.486, 1.016, 11.254], [8.51, 0.759, 4.921], [5.033, 9.867, 7.764], [0.274, 5.815, 6.381], [5.022, 3.427, 7.471], [8.746, 8.469, 4.109], [3.953, 5.811, 2.793], [7.607, 8.274, 7.067], [1.245, 11.393, 10.126], [9.871, 1.26, 8.3], [9.44, 7.083, 9.777], [8.502, 4.731, 7.556], [3.64, 4.866, 10.388], [4.237, 2.948, 1.558], [4.796, 10.973, 2.361]]}}, "structure_relaxed_by_dft": {"cubic_cell_side_angstrom": 11.426, "positions_angstrom": {"Hf": [[2.268, 7.933, 9.77], [4.881, 0.997, 10.274], [0.428, 7.296, 2.881], [3.935, 6.894, 7.17]], "O": [[0.927, 11.007, 0.371], [4.203, 3.976, 3.271], [10.121, 1.923, 10.519], [8.517, 10.497, 4.221], [6.843, 3.786, 7.687], [3.301, 8.775, 8.268], [0.871, 2.536, 3.907], [1.188, 8.894, 2.055], [5.157, 5.846, 10.643], [8.984, 7.861, 11.265], [2.239, 6.356, 3.095], [1.24, 1.979, 10.546], [6.801, 10.007, 7.21], [11.372, 6.241, 1.299], [4.955, 6.906, 1.581], [11.418, 2.258, 1.434], [0.981, 0.134, 2.841], [8.748, 10.67, 0.517], [7.579, 1.566, 3.363], [8.775, 8.398, 8.594], [0.023, 6.749, 4.838], [4.795, 0.608, 3.933], [7.577, 6.359, 7.128], [9.257, 0.529, 6.678], [2.545, 2.128, 2.004], [0.197, 3.951, 5.942], [10.342, 8.603, 3.238], [8.74, 6.53, 3.969], [1.121, 9.556, 9.648], [1.901, 6.426, 6.861], [6.361, 8.143, 11.095], [11.277, 4.229, 11.021], [6.756, 1.276, 10.968], [1.987, 5.782, 10.956], [4.187, 2.953, 10.982], [7.889, 4.186, 3.138], [4.853, 6.7, 4.19], [4.663, 0.991, 1.077], [5.69, 7.913, 7.88], [10.322, 6.081, 7.667], [9.149, 8.493, 5.96], [5.321, 10.577, 9.441], [6.125, 3.084, 1.692], [4.458, 11.194, 6.531], [3.586, 3.845, 8.724], [3.128, 10.433, 1.77], [4.261, 8.507, 5.879], [8.57, 5.494, 9.485], [3.687, 8.133, 11.081], [6.794, 8.251, 5.1], [3.048, 0.256, 9.666], [9.879, 2.054, 4.73], [0.102, 0.551, 8.511], [5.302, 1.902, 8.611], [11.397, 6.831, 10.135], [6.707, 0.957, 5.755], [6.196, 10.303, 1.233], [3.304, 6.327, 9.008], [10.409, 4.425, 3.693], [7.674, 8.418, 2.4], [9.553, 3.13, 8.027], [8.785, 4.512, 5.684], [3.6, 4.715, 1.026], [4.733, 5.171, 6.736], [4.497, 2.347, 5.952], [8.612, 2.369, 1.174], [5.022, 9.337, 3.467], [8.58, 0.408, 9.355]], "Si": [[11.4, 2.624, 11.275], [11.013, 3.198, 4.599], [1.081, 1.737, 2.531], [5.23, 8.23, 4.612], [5.037, 7.3, 0.021], [7.572, 2.819, 2.339], [0.404, 5.709, 11.296], [5.09, 0.879, 5.531], [1.496, 10.433, 1.773], [8.909, 4.954, 4.112]], "Ta": [[7.643, 9.079, 0.724], [8.505, 0.984, 11.249], [8.398, 0.77, 4.917], [4.955, 9.82, 7.809], [0.251, 5.805, 6.371], [4.965, 3.39, 7.46], [8.743, 8.47, 4.101], [3.954, 5.775, 2.785], [7.571, 8.281, 7.052], [1.288, 0.024, 9.967], [9.807, 1.278, 8.276], [9.505, 7.069, 9.653], [8.439, 4.74, 7.571], [3.614, 4.816, 10.374], [4.234, 2.9, 1.575], [4.813, 10.904, 2.361]]}}, "run_times": ["melt and quench on the learned potential PET-MAD-S 1.6 (with VASP's single points, to correct its pressure), 6 runs (98 to 102 atoms): 7,074 to 8,466 s each on 4 vCPUs (AMD EPYC).", "r²SCAN+rVV10 relaxation in VASP, 6 runs (98 to 102 atoms): 439 to 2,203 s each on 16 vCPUs (AMD EPYC).", "r²SCAN response to a field in VASP, 4 runs (98 to 102 atoms): 2,095 to 3,814 s each on 16 vCPUs (AMD EPYC).", "r²SCAN+rVV10 force constants in VASP, 4 runs (98 to 102 atoms): 851 to 990 s each on 16 vCPUs (AMD EPYC).", "r²SCAN+rVV10 elastic constants in VASP, with no result: 1,662 s on 16 vCPUs (AMD EPYC).", "HSE06 levels in VASP, 4 runs (98 to 102 atoms): 224 to 435 s each on 16 vCPUs (AMD EPYC).", "r²SCAN optical spectrum in VASP, 4 runs (98 to 102 atoms): 825 to 1,119 s each on 16 vCPUs (AMD EPYC).", "r²SCAN+rVV10 elastic constants in VASP, 5 runs (98 to 102 atoms): 1,368 to 1,551 s each on 16 vCPUs (AMD EPYC)."]}